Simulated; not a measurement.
{"material": "amorphous La₀.₇B₀.₃O₁.₂₉N₀.₁₄ on GaN", "family": "amorphous insulators on GaN and silicon carbide", "design": {"channel": "GaN", "host": "La", "guest": "B", "share": 0.3, "nitrogen": 0.1}, "what": "one periodic stack of amorphous La₀.₇B₀.₃O₁.₂₉N₀.₁₄ and GaN(0001), with two interfaces", "formula": "Ga120La30B13H18N127O63", "method": "Quenched from the melt with the learned potential PET-MAD, and partly relaxed in r²SCAN with the channel's inner planes held. The barriers use this stack's line-up, HSE06 edges for the channel, and dielectric-dependent PBE0 edges for the vibrating glass. The channel is two mirrored halves, whose backs are capped with hydrogen and face each other across a gap.", "check_against_measurements": {"summary": "Barriers for holes were compared with 18 photoemission values from three groups, mostly of simple oxides on GaN. A change of insulator within one group's values was 0.63 eV off, against 1.03 eV for predicting no change, but among the metal oxides alone it was hardly better than predicting no change. Barriers for electrons failed the same check (1.6 eV off, no better than no change), and oxynitrides, the interface's own dipole and the other properties are unchecked.", "properties": {"barrier for holes": {"bar": "missed, with an error in a change of 0.63 eV, where 0.5 was allowed and predicting no change gives 1.03", "least_change_taken_as_resolved": "0.65 eV"}}, "failed": {"barrier for electrons": "an error in a change of 1.63 eV, against a bar of 0.50 and 1.60 for predicting no change"}}, "known_limit": "Against 12 measured cases on GaN and SiC, ten of this method's conduction edges were within about 0.8 eV, as often high as low. MgO's was about 3 eV too low, and that of an oxide of Al and Ti 1.5 eV too high. So a change in the barrier for electrons between insulators was no better than predicting none.", "caveats": ["By our own rule, a cell is partly crystallised if its cations' strongest Bragg peak is over half a perfect crystal's. Glassy ones have 0.15 to 0.4 of it, and some lie between.", "The hybrid's gaps of these glasses can miss those of real films by about 2 eV either way. Silica's is 9.9 eV against a measured 8.9 (Afanas'ev and Stesmans, 2000), and MgO's barriers on GaN are 2.3 eV for holes and 0.1 for electrons, against a measured 1.2 and 2.8 (Supardan and colleagues, 2019)."], "against_photoemission": "This very pair wasn't compared. In the check's La₂O₃ on GaN, the barrier for holes is 0.97 eV below one group's measured value. Nitrogen moves the valence edge, and this design may miss by another amount.", "quench_ps": 13.8, "partly_crystallised": false, "strongest_bragg_peak_of_the_cations": 0.195, "barriers_ev": {"electrons": 1.751, "holes": -0.002}, "r2scan_gap_at_one_k_point_ev": 1.888, "largest_force_left_ev_angstrom": 0.556, "structure_from_learned_potential": {"lattice_angstrom": [[9.567, 5.524, 0.0], [-9.567, 5.524, 0.0], [0.0, 0.0, 47.066]], "sites_fractional": [["Ga", 0.0038, 0.5008, 0.5939], ["Ga", 0.1677, 0.8257, 0.5953], ["Ga", 0.0002, 0.9995, 0.5933], ["Ga", 0.1592, 0.3234, 0.5955], ["Ga", 0.3336, 0.6516, 0.5982], ["Ga", 0.3342, 0.1691, 0.5973], ["Ga", 0.5092, 0.4955, 0.5955], ["Ga", 0.6669, 0.8271, 0.5941], ["Ga", 0.4981, 0.9959, 0.5977], ["Ga", 0.6683, 0.3327, 0.5956], ["Ga", 0.8371, 0.6682, 0.5943], ["Ga", 0.8337, 0.1599, 0.5941], ["N", 0.1743, 0.6633, 0.5821], ["N", 0.3319, 0.9983, 0.5842], ["N", 0.1683, 0.1642, 0.5814], ["N", 0.3349, 0.488, 0.5834], ["N", 0.4972, 0.8268, 0.5841], ["N", 0.5023, 0.3285, 0.5817], ["N", 0.6688, 0.6633, 0.5803], ["N", 0.8303, 0.9932, 0.5808], ["N", 0.6663, 0.1632, 0.5836], ["N", 0.8353, 0.5, 0.5824], ["N", 0.0042, 0.8329, 0.5822], ["N", 0.9982, 0.3317, 0.5817], ["Ga", 0.1686, 0.6666, 0.5406], ["Ga", 0.3334, 0.0005, 0.5417], ["Ga", 0.1679, 0.167, 0.5404], ["Ga", 0.3337, 0.4985, 0.5413], ["Ga", 0.4989, 0.8324, 0.5416], ["Ga", 0.4999, 0.3327, 0.5406], ["Ga", 0.6666, 0.6661, 0.5398], ["Ga", 0.8326, 0.9989, 0.5398], ["Ga", 0.6661, 0.1661, 0.5412], ["Ga", 0.8331, 0.4999, 0.5406], ["Ga", 0.0007, 0.8334, 0.5404], ["Ga", 0.0002, 0.3332, 0.5403], ["N", 0.0, 0.5, 0.5273], ["N", 0.1667, 0.8333, 0.5273], ["N", 0.0, 0.0, 0.5273], ["N", 0.1667, 0.3333, 0.5273], ["N", 0.3333, 0.6667, 0.5273], ["N", 0.3333, 0.1667, 0.5273], ["N", 0.5, 0.5, 0.5273], ["N", 0.6667, 0.8333, 0.5273], ["N", 0.5, 0.0, 0.5273], ["N", 0.6667, 0.3333, 0.5273], ["N", 0.8333, 0.6667, 0.5273], ["N", 0.8333, 0.1667, 0.5273], ["Ga", 0.0, 0.5, 0.4858], ["Ga", 0.1667, 0.8333, 0.4858], ["Ga", 0.0, 0.0, 0.4858], ["Ga", 0.1667, 0.3333, 0.4858], ["Ga", 0.3333, 0.6667, 0.4858], ["Ga", 0.3333, 0.1667, 0.4858], ["Ga", 0.5, 0.5, 0.4858], ["Ga", 0.6667, 0.8333, 0.4858], ["Ga", 0.5, 0.0, 0.4858], ["Ga", 0.6667, 0.3333, 0.4858], ["Ga", 0.8333, 0.6667, 0.4858], ["Ga", 0.8333, 0.1667, 0.4858], ["N", 0.1667, 0.6667, 0.4722], ["N", 0.3333, 1.0, 0.4722], ["N", 0.1667, 0.1667, 0.4722], ["N", 0.3333, 0.5, 0.4722], ["N", 0.5, 0.8333, 0.4722], ["N", 0.5, 0.3333, 0.4722], ["N", 0.6667, 0.6667, 0.4722], ["N", 0.8333, 1.0, 0.4722], ["N", 0.6667, 0.1667, 0.4722], ["N", 0.8333, 0.5, 0.4722], ["N", 0.0, 0.8333, 0.4722], ["N", 1.0, 0.3333, 0.4722], ["Ga", 0.1667, 0.6667, 0.4306], ["Ga", 0.3333, 1.0, 0.4306], ["Ga", 0.1667, 0.1667, 0.4306], ["Ga", 0.3333, 0.5, 0.4306], ["Ga", 0.5, 0.8333, 0.4306], ["Ga", 0.5, 0.3333, 0.4306], ["Ga", 0.6667, 0.6667, 0.4306], ["Ga", 0.8333, 1.0, 0.4306], ["Ga", 0.6667, 0.1667, 0.4306], ["Ga", 0.8333, 0.5, 0.4306], ["Ga", 0.0, 0.8333, 0.4306], ["Ga", 1.0, 0.3333, 0.4306], ["N", 0.0, 0.5, 0.417], ["N", 0.1667, 0.8333, 0.417], ["N", 0.0, 0.0, 0.417], ["N", 0.1667, 0.3333, 0.417], ["N", 0.3333, 0.6667, 0.417], ["N", 0.3333, 0.1667, 0.417], ["N", 0.5, 0.5, 0.417], ["N", 0.6667, 0.8333, 0.417], ["N", 0.5, 0.0, 0.417], ["N", 0.6667, 0.3333, 0.417], ["N", 0.8333, 0.6667, 0.417], ["N", 0.8333, 0.1667, 0.417], ["Ga", 0.0, 0.5, 0.3754], ["Ga", 0.1667, 0.8333, 0.3754], ["Ga", 0.0, 0.0, 0.3754], ["Ga", 0.1667, 0.3333, 0.3754], ["Ga", 0.3333, 0.6667, 0.3754], ["Ga", 0.3333, 0.1667, 0.3754], ["Ga", 0.5, 0.5, 0.3754], ["Ga", 0.6667, 0.8333, 0.3754], ["Ga", 0.5, 0.0, 0.3754], ["Ga", 0.6667, 0.3333, 0.3754], ["Ga", 0.8333, 0.6667, 0.3754], ["Ga", 0.8333, 0.1667, 0.3754], ["N", 0.1667, 0.6667, 0.3618], ["N", 0.3333, 1.0, 0.3618], ["N", 0.1667, 0.1667, 0.3618], ["N", 0.3333, 0.5, 0.3618], ["N", 0.5, 0.8333, 0.3618], ["N", 0.5, 0.3333, 0.3618], ["N", 0.6667, 0.6667, 0.3618], ["N", 0.8333, 1.0, 0.3618], ["N", 0.6667, 0.1667, 0.3618], ["N", 0.8333, 0.5, 0.3618], ["N", 0.0, 0.8333, 0.3618], ["N", 1.0, 0.3333, 0.3618], ["H", 0.3333, 1.0, 0.3401], ["H", 0.1667, 0.1667, 0.3401], ["H", 0.3333, 0.5, 0.3401], ["H", 0.5, 0.8333, 0.3401], ["H", 0.6667, 0.6667, 0.3401], ["H", 0.6667, 0.1667, 0.3401], ["H", 0.8333, 0.5, 0.3401], ["H", 0.0, 0.8333, 0.3401], ["H", 1.0, 0.3333, 0.3401], ["Ga", 0.999, 0.4997, 0.9976], ["Ga", 0.1685, 0.8319, 0.0025], ["Ga", 0.9976, 0.9958, 0.0008], ["Ga", 0.1646, 0.3286, 0.9978], ["Ga", 0.334, 0.6622, 0.9963], ["Ga", 0.3265, 0.1567, 0.0034], ["Ga", 0.4973, 0.4941, 0.0019], ["Ga", 0.666, 0.832, 0.9988], ["Ga", 0.5, 0.9997, 0.9996], ["Ga", 0.665, 0.336, 0.0044], ["Ga", 0.83, 0.6626, 0.0037], ["Ga", 0.834, 0.1679, 0.9985], ["N", 0.1681, 0.6631, 0.0121], ["N", 0.3349, 0.9957, 0.0154], ["N", 0.1616, 0.163, 0.0138], ["N", 0.3305, 0.4964, 0.0123], ["N", 0.4986, 0.8305, 0.0118], ["N", 0.4926, 0.3261, 0.0152], ["N", 0.6618, 0.6624, 0.0147], ["N", 0.8325, 0.001, 0.0133], ["N", 0.6669, 0.1671, 0.0133], ["N", 0.8363, 0.4998, 0.0146], ["N", 0.0002, 0.8309, 0.0147], ["N", 0.0005, 0.3344, 0.012], ["Ga", 0.1672, 0.6652, 0.0544], ["Ga", 0.3342, 0.9994, 0.0563], ["Ga", 0.1653, 0.1668, 0.0554], ["Ga", 0.3322, 0.4999, 0.0544], ["Ga", 0.4995, 0.8323, 0.0542], ["Ga", 0.4988, 0.3327, 0.0564], ["Ga", 0.6656, 0.6667, 0.0558], ["Ga", 0.833, 0.0003, 0.0549], ["Ga", 0.667, 0.1657, 0.0552], ["Ga", 0.8354, 0.5005, 0.056], ["Ga", 0.0006, 0.8338, 0.056], ["Ga", 0.0002, 0.3335, 0.0541], ["N", 0.0, 0.5, 0.0688], ["N", 0.1667, 0.8333, 0.0688], ["N", 0.0, 0.0, 0.0688], ["N", 0.1667, 0.3333, 0.0688], ["N", 0.3333, 0.6667, 0.0688], ["N", 0.3333, 0.1667, 0.0688], ["N", 0.5, 0.5, 0.0688], ["N", 0.6667, 0.8333, 0.0688], ["N", 0.5, 0.0, 0.0688], ["N", 0.6667, 0.3333, 0.0688], ["N", 0.8333, 0.6667, 0.0688], ["N", 0.8333, 0.1667, 0.0688], ["Ga", 0.0, 0.5, 0.1104], ["Ga", 0.1667, 0.8333, 0.1104], ["Ga", 0.0, 0.0, 0.1104], ["Ga", 0.1667, 0.3333, 0.1104], ["Ga", 0.3333, 0.6667, 0.1104], ["Ga", 0.3333, 0.1667, 0.1104], ["Ga", 0.5, 0.5, 0.1104], ["Ga", 0.6667, 0.8333, 0.1104], ["Ga", 0.5, 0.0, 0.1104], ["Ga", 0.6667, 0.3333, 0.1104], ["Ga", 0.8333, 0.6667, 0.1104], ["Ga", 0.8333, 0.1667, 0.1104], ["N", 0.1667, 0.6667, 0.124], ["N", 0.3333, 1.0, 0.124], ["N", 0.1667, 0.1667, 0.124], ["N", 0.3333, 0.5, 0.124], ["N", 0.5, 0.8333, 0.124], ["N", 0.5, 0.3333, 0.124], ["N", 0.6667, 0.6667, 0.124], ["N", 0.8333, 1.0, 0.124], ["N", 0.6667, 0.1667, 0.124], ["N", 0.8333, 0.5, 0.124], ["N", 0.0, 0.8333, 0.124], ["N", 1.0, 0.3333, 0.124], ["Ga", 0.1667, 0.6667, 0.1655], ["Ga", 0.3333, 1.0, 0.1655], ["Ga", 0.1667, 0.1667, 0.1655], ["Ga", 0.3333, 0.5, 0.1655], ["Ga", 0.5, 0.8333, 0.1655], ["Ga", 0.5, 0.3333, 0.1655], ["Ga", 0.6667, 0.6667, 0.1655], ["Ga", 0.8333, 1.0, 0.1655], ["Ga", 0.6667, 0.1667, 0.1655], ["Ga", 0.8333, 0.5, 0.1655], ["Ga", 0.0, 0.8333, 0.1655], ["Ga", 1.0, 0.3333, 0.1655], ["N", 0.0, 0.5, 0.1791], ["N", 0.1667, 0.8333, 0.1791], ["N", 0.0, 0.0, 0.1791], ["N", 0.1667, 0.3333, 0.1791], ["N", 0.3333, 0.6667, 0.1791], ["N", 0.3333, 0.1667, 0.1791], ["N", 0.5, 0.5, 0.1791], ["N", 0.6667, 0.8333, 0.1791], ["N", 0.5, 0.0, 0.1791], ["N", 0.6667, 0.3333, 0.1791], ["N", 0.8333, 0.6667, 0.1791], ["N", 0.8333, 0.1667, 0.1791], ["Ga", 0.0, 0.5, 0.2207], ["Ga", 0.1667, 0.8333, 0.2207], ["Ga", 0.0, 0.0, 0.2207], ["Ga", 0.1667, 0.3333, 0.2207], ["Ga", 0.3333, 0.6667, 0.2207], ["Ga", 0.3333, 0.1667, 0.2207], ["Ga", 0.5, 0.5, 0.2207], ["Ga", 0.6667, 0.8333, 0.2207], ["Ga", 0.5, 0.0, 0.2207], ["Ga", 0.6667, 0.3333, 0.2207], ["Ga", 0.8333, 0.6667, 0.2207], ["Ga", 0.8333, 0.1667, 0.2207], ["N", 0.1667, 0.6667, 0.2343], ["N", 0.3333, 1.0, 0.2343], ["N", 0.1667, 0.1667, 0.2343], ["N", 0.3333, 0.5, 0.2343], ["N", 0.5, 0.8333, 0.2343], ["N", 0.5, 0.3333, 0.2343], ["N", 0.6667, 0.6667, 0.2343], ["N", 0.8333, 1.0, 0.2343], ["N", 0.6667, 0.1667, 0.2343], ["N", 0.8333, 0.5, 0.2343], ["N", 0.0, 0.8333, 0.2343], ["N", 1.0, 0.3333, 0.2343], ["H", 0.3333, 1.0, 0.256], ["H", 0.1667, 0.1667, 0.256], ["H", 0.3333, 0.5, 0.256], ["H", 0.5, 0.8333, 0.256], ["H", 0.6667, 0.6667, 0.256], ["H", 0.6667, 0.1667, 0.256], ["H", 0.8333, 0.5, 0.256], ["H", 0.0, 0.8333, 0.256], ["H", 1.0, 0.3333, 0.256], ["N", 0.5984, 0.3975, 0.6805], ["La", 0.8088, 0.3253, 0.8606], ["O", 0.6169, 0.7953, 0.7004], ["O", 0.0498, 0.0851, 0.8021], ["La", 0.6598, 0.2049, 0.9351], ["O", 0.8654, 0.7705, 0.7652], ["La", 0.1377, 0.6646, 0.8553], ["O", 0.1921, 0.7328, 0.8005], ["O", 0.1139, 0.286, 0.6346], ["O", 0.0851, 0.837, 0.7444], ["O", 0.7, 0.5551, 0.8093], ["O", 0.8226, 0.7007, 0.6342], ["La", 0.3691, 0.8362, 0.9274], ["O", 0.3364, 0.6076, 0.6365], ["O", 0.2371, 0.0506, 0.687], ["B", 0.3981, 0.456, 0.7342], ["La", 0.0331, 0.8999, 0.6671], ["O", 0.3175, 0.3375, 0.7494], ["B", 0.2403, 0.9871, 0.95], ["B", 0.064, 0.3298, 0.8509], ["O", 0.6716, 0.3459, 0.6355], ["O", 0.4569, 0.4657, 0.8136], ["O", 0.5351, 0.3442, 0.9239], ["La", 0.2711, 0.2409, 0.9249], ["O", 0.7498, 0.1523, 0.8957], ["B", 0.6838, 0.6662, 0.6359], ["O", 0.0074, 0.5231, 0.6334], ["La", 0.3589, 0.523, 0.8576], ["La", 0.4773, 0.8018, 0.6625], ["O", 0.2489, 0.9916, 0.9212], ["N", 0.7218, 0.2681, 0.7798], ["O", 0.8259, 0.1785, 0.9591], ["O", 0.9465, 0.2476, 0.8335], ["La", 0.8139, 0.0921, 0.7938], ["O", 0.8604, 0.1468, 0.6324], ["La", 0.0162, 0.0453, 0.8562], ["O", 0.288, 0.1107, 0.9648], ["O", 0.5875, 0.6415, 0.8734], ["La", 0.6224, 0.8972, 0.8631], ["N", 0.0689, 0.4264, 0.871], ["O", 0.0445, 0.8481, 0.8463], ["O", 0.3021, 0.0624, 0.7827], ["La", 0.6916, 0.6124, 0.7098], ["O", 0.1715, 0.2989, 0.8448], ["B", 0.5689, 0.4471, 0.8191], ["O", 0.4878, 0.9857, 0.6367], ["La", 0.6355, 0.7121, 0.7899], ["O", 0.6636, 0.3782, 0.9657], ["La", 0.4645, 0.1349, 0.6705], ["La", 0.2616, 0.1002, 0.7354], ["B", 0.9472, 0.8154, 0.7404], ["O", 0.7576, 0.8746, 0.8237], ["O", 0.1263, 0.7791, 0.6342], ["O", 0.9686, 0.3734, 0.7126], ["La", 0.551, 0.6428, 0.9248], ["O", 0.4961, 0.4583, 0.9622], ["O", 0.3972, 0.7186, 0.7858], ["B", 0.0056, 0.3479, 0.7406], ["O", 0.3745, 0.475, 0.7065], ["O", 0.5664, 0.3388, 0.8336], ["La", 0.8799, 0.5048, 0.7864], ["O", 0.7006, 0.1325, 0.6916], ["O", 0.0648, 0.1568, 0.901], ["O", 0.6793, 0.9191, 0.7583], ["O", 0.825, 0.6894, 0.9637], ["O", 0.574, 0.8569, 0.9116], ["La", 0.0895, 0.8934, 0.7969], ["La", 0.1202, 0.4472, 0.9252], ["O", 0.1862, 0.856, 0.9626], ["La", 0.8287, 0.0211, 0.7145], ["O", 0.6454, 0.0787, 0.8319], ["O", 0.3317, 0.4717, 0.9074], ["O", 0.8254, 0.5248, 0.7344], ["La", 0.9802, 0.6795, 0.9299], ["O", 0.9989, 0.028, 0.6318], ["B", 0.2705, 0.6661, 0.7999], ["O", 0.9787, 0.1366, 0.674], ["B", 0.0478, 0.6484, 0.6468], ["O", 0.9947, 0.5169, 0.9582], ["B", 0.6207, 0.4219, 0.6512], ["N", 0.7062, 0.826, 0.9597], ["O", 0.0055, 0.6461, 0.6742], ["La", 0.8008, 0.6684, 0.8589], ["N", 0.5756, 0.5182, 0.6363], ["La", 0.8785, 0.3096, 0.6654], ["O", 0.8382, 0.8857, 0.8847], ["O", 0.4994, 0.0175, 0.9604], ["B", 0.5647, 0.3939, 0.9509], ["B", 0.9887, 0.1445, 0.6435], ["O", 0.2193, 0.5416, 0.8148], ["O", 0.6522, 0.7728, 0.6333], ["La", 0.462, 0.7676, 0.7371], ["La", 0.6992, 0.2767, 0.73], ["O", 0.3505, 0.2109, 0.6355], ["O", 0.1607, 0.3096, 0.9588], ["N", 0.9067, 0.8416, 0.7132], ["N", 0.966, 0.2142, 0.7518], ["La", 0.8463, 0.0283, 0.925], ["O", 0.4673, 0.1387, 0.7233], ["O", 0.9139, 0.5324, 0.8335], ["O", 0.3414, 0.6545, 0.9565], ["O", 0.963, 0.9406, 0.961], ["La", 0.5148, 0.1432, 0.8057], ["La", 0.3314, 0.3896, 0.6594], ["La", 0.0811, 0.6357, 0.7196], ["O", 0.0769, 0.4737, 0.7565], ["O", 0.8473, 0.5434, 0.892], ["O", 0.3821, 0.7491, 0.8595], ["La", 0.1782, 0.324, 0.7905], ["B", 0.8293, 0.8187, 0.9618], ["O", 0.5178, 0.57, 0.7465], ["O", 0.3176, 0.761, 0.7024], ["O", 0.1588, 0.6702, 0.9073]]}, "structure_after_r2scan": {"lattice_angstrom": [[9.567, 5.524, 0.0], [-9.567, 5.524, 0.0], [0.0, 0.0, 47.066]], "sites_fractional": [["Ga", 0.0029, 0.5043, 0.5941], ["Ga", 0.1672, 0.8287, 0.5953], ["Ga", 0.9989, 0.0015, 0.5944], ["Ga", 0.1614, 0.3279, 0.5955], ["Ga", 0.3303, 0.6527, 0.5976], ["Ga", 0.3339, 0.1664, 0.5968], ["Ga", 0.5062, 0.4949, 0.5971], ["Ga", 0.6643, 0.8266, 0.5951], ["Ga", 0.4974, 0.9947, 0.5983], ["Ga", 0.6666, 0.3331, 0.5963], ["Ga", 0.8351, 0.6696, 0.5952], ["Ga", 0.8334, 0.1629, 0.5947], ["N", 0.1719, 0.6659, 0.5817], ["N", 0.3326, 0.9976, 0.5835], ["N", 0.1672, 0.1649, 0.5817], ["N", 0.3354, 0.49, 0.583], ["N", 0.4966, 0.8272, 0.5837], ["N", 0.5016, 0.3301, 0.582], ["N", 0.6665, 0.6629, 0.5809], ["N", 0.8287, 0.9944, 0.5816], ["N", 0.6652, 0.164, 0.5838], ["N", 0.833, 0.5011, 0.5825], ["N", 0.0023, 0.8348, 0.5825], ["N", 0.9985, 0.3349, 0.5818], ["Ga", 0.1683, 0.667, 0.5407], ["Ga", 0.3336, 0.0002, 0.5416], ["Ga", 0.1676, 0.167, 0.5408], ["Ga", 0.3342, 0.4987, 0.5415], ["Ga", 0.4991, 0.8325, 0.5418], ["Ga", 0.5001, 0.3334, 0.541], ["Ga", 0.6662, 0.6658, 0.5404], ["Ga", 0.8323, 0.9988, 0.5404], ["Ga", 0.6658, 0.1661, 0.5416], ["Ga", 0.8326, 0.5001, 0.5409], ["Ga", 0.0003, 0.8336, 0.5408], ["Ga", 0.0002, 0.3338, 0.5406], ["N", 0.0, 0.5, 0.5273], ["N", 0.1667, 0.8333, 0.5273], ["N", 0.0, 0.0, 0.5273], ["N", 0.1667, 0.3333, 0.5273], ["N", 0.3333, 0.6667, 0.5273], ["N", 0.3333, 0.1667, 0.5273], ["N", 0.5, 0.5, 0.5273], ["N", 0.6667, 0.8333, 0.5273], ["N", 0.5, 0.0, 0.5273], ["N", 0.6667, 0.3333, 0.5273], ["N", 0.8333, 0.6667, 0.5273], ["N", 0.8333, 0.1667, 0.5273], ["Ga", 0.0, 0.5, 0.4858], ["Ga", 0.1667, 0.8333, 0.4858], ["Ga", 0.0, 0.0, 0.4858], ["Ga", 0.1667, 0.3333, 0.4858], ["Ga", 0.3333, 0.6667, 0.4858], ["Ga", 0.3333, 0.1667, 0.4858], ["Ga", 0.5, 0.5, 0.4858], ["Ga", 0.6667, 0.8333, 0.4858], ["Ga", 0.5, 0.0, 0.4858], ["Ga", 0.6667, 0.3333, 0.4858], ["Ga", 0.8333, 0.6667, 0.4858], ["Ga", 0.8333, 0.1667, 0.4858], ["N", 0.1667, 0.6667, 0.4722], ["N", 0.3333, 1.0, 0.4722], ["N", 0.1667, 0.1667, 0.4722], ["N", 0.3333, 0.5, 0.4722], ["N", 0.5, 0.8333, 0.4722], ["N", 0.5, 0.3333, 0.4722], ["N", 0.6667, 0.6667, 0.4722], ["N", 0.8333, 1.0, 0.4722], ["N", 0.6667, 0.1667, 0.4722], ["N", 0.8333, 0.5, 0.4722], ["N", 0.0, 0.8333, 0.4722], ["N", 1.0, 0.3333, 0.4722], ["Ga", 0.1667, 0.6667, 0.4306], ["Ga", 0.3333, 1.0, 0.4306], ["Ga", 0.1667, 0.1667, 0.4306], ["Ga", 0.3333, 0.5, 0.4306], ["Ga", 0.5, 0.8333, 0.4306], ["Ga", 0.5, 0.3333, 0.4306], ["Ga", 0.6667, 0.6667, 0.4306], ["Ga", 0.8333, 1.0, 0.4306], ["Ga", 0.6667, 0.1667, 0.4306], ["Ga", 0.8333, 0.5, 0.4306], ["Ga", 0.0, 0.8333, 0.4306], ["Ga", 1.0, 0.3333, 0.4306], ["N", 0.0, 0.5, 0.417], ["N", 0.1667, 0.8333, 0.417], ["N", 0.0, 0.0, 0.417], ["N", 0.1667, 0.3333, 0.417], ["N", 0.3333, 0.6667, 0.417], ["N", 0.3333, 0.1667, 0.417], ["N", 0.5, 0.5, 0.417], ["N", 0.6667, 0.8333, 0.417], ["N", 0.5, 0.0, 0.417], ["N", 0.6667, 0.3333, 0.417], ["N", 0.8333, 0.6667, 0.417], ["N", 0.8333, 0.1667, 0.417], ["Ga", 0.0, 0.5, 0.3754], ["Ga", 0.1667, 0.8333, 0.3754], ["Ga", 0.0, 0.0, 0.3754], ["Ga", 0.1667, 0.3333, 0.3754], ["Ga", 0.3333, 0.6667, 0.3754], ["Ga", 0.3333, 0.1667, 0.3754], ["Ga", 0.5, 0.5, 0.3754], ["Ga", 0.6667, 0.8333, 0.3754], ["Ga", 0.5, 0.0, 0.3754], ["Ga", 0.6667, 0.3333, 0.3754], ["Ga", 0.8333, 0.6667, 0.3754], ["Ga", 0.8333, 0.1667, 0.3754], ["N", 0.1667, 0.6667, 0.3618], ["N", 0.3333, 1.0, 0.3618], ["N", 0.1667, 0.1667, 0.3618], ["N", 0.3333, 0.5, 0.3618], ["N", 0.5, 0.8333, 0.3618], ["N", 0.5, 0.3333, 0.3618], ["N", 0.6667, 0.6667, 0.3618], ["N", 0.8333, 1.0, 0.3618], ["N", 0.6667, 0.1667, 0.3618], ["N", 0.8333, 0.5, 0.3618], ["N", 0.0, 0.8333, 0.3618], ["N", 1.0, 0.3333, 0.3618], ["H", 0.3333, 1.0, 0.3401], ["H", 0.1667, 0.1667, 0.3401], ["H", 0.3333, 0.5, 0.3401], ["H", 0.5, 0.8333, 0.3401], ["H", 0.6667, 0.6667, 0.3401], ["H", 0.6667, 0.1667, 0.3401], ["H", 0.8333, 0.5, 0.3401], ["H", 0.0, 0.8333, 0.3401], ["H", 1.0, 0.3333, 0.3401], ["Ga", 0.9998, 0.5007, 0.9974], ["Ga", 0.1697, 0.8356, 0.0017], ["Ga", 0.9981, 0.9978, 0.0007], ["Ga", 0.1634, 0.3308, 0.9971], ["Ga", 0.337, 0.6667, 0.9962], ["Ga", 0.3279, 0.16, 0.0034], ["Ga", 0.4983, 0.4961, 0.0013], ["Ga", 0.6656, 0.8353, 0.9987], ["Ga", 0.4983, 0.0005, 0.0003], ["Ga", 0.6655, 0.3365, 0.0034], ["Ga", 0.8292, 0.6644, 0.0038], ["Ga", 0.8322, 0.1695, 0.999], ["N", 0.1696, 0.6666, 0.0119], ["N", 0.3334, 0.998, 0.0158], ["N", 0.1618, 0.1653, 0.0137], ["N", 0.3313, 0.4981, 0.012], ["N", 0.4999, 0.8331, 0.0127], ["N", 0.4944, 0.3292, 0.0151], ["N", 0.6614, 0.6647, 0.0147], ["N", 0.8334, 0.0028, 0.0135], ["N", 0.6656, 0.1685, 0.0139], ["N", 0.8359, 0.5014, 0.0144], ["N", 0.0005, 0.8325, 0.0145], ["N", 0.0005, 0.3359, 0.0125], ["Ga", 0.1675, 0.666, 0.054], ["Ga", 0.3339, 0.9995, 0.0562], ["Ga", 0.1651, 0.1671, 0.0551], ["Ga", 0.3322, 0.4999, 0.054], ["Ga", 0.4997, 0.8326, 0.0543], ["Ga", 0.4991, 0.3331, 0.0561], ["Ga", 0.6652, 0.6669, 0.0556], ["Ga", 0.833, 0.0006, 0.0548], ["Ga", 0.6666, 0.1661, 0.0552], ["Ga", 0.8351, 0.5004, 0.0557], ["Ga", 0.0009, 0.8341, 0.0557], ["Ga", 0.0003, 0.3338, 0.054], ["N", 0.0, 0.5, 0.0688], ["N", 0.1667, 0.8333, 0.0688], ["N", 0.0, 0.0, 0.0688], ["N", 0.1667, 0.3333, 0.0688], ["N", 0.3333, 0.6667, 0.0688], ["N", 0.3333, 0.1667, 0.0688], ["N", 0.5, 0.5, 0.0688], ["N", 0.6667, 0.8333, 0.0688], ["N", 0.5, 0.0, 0.0688], ["N", 0.6667, 0.3333, 0.0688], ["N", 0.8333, 0.6667, 0.0688], ["N", 0.8333, 0.1667, 0.0688], ["Ga", 0.0, 0.5, 0.1104], ["Ga", 0.1667, 0.8333, 0.1104], ["Ga", 0.0, 0.0, 0.1104], ["Ga", 0.1667, 0.3333, 0.1104], ["Ga", 0.3333, 0.6667, 0.1104], ["Ga", 0.3333, 0.1667, 0.1104], ["Ga", 0.5, 0.5, 0.1104], ["Ga", 0.6667, 0.8333, 0.1104], ["Ga", 0.5, 0.0, 0.1104], ["Ga", 0.6667, 0.3333, 0.1104], ["Ga", 0.8333, 0.6667, 0.1104], ["Ga", 0.8333, 0.1667, 0.1104], ["N", 0.1667, 0.6667, 0.124], ["N", 0.3333, 1.0, 0.124], ["N", 0.1667, 0.1667, 0.124], ["N", 0.3333, 0.5, 0.124], ["N", 0.5, 0.8333, 0.124], ["N", 0.5, 0.3333, 0.124], ["N", 0.6667, 0.6667, 0.124], ["N", 0.8333, 1.0, 0.124], ["N", 0.6667, 0.1667, 0.124], ["N", 0.8333, 0.5, 0.124], ["N", 0.0, 0.8333, 0.124], ["N", 1.0, 0.3333, 0.124], ["Ga", 0.1667, 0.6667, 0.1655], ["Ga", 0.3333, 1.0, 0.1655], ["Ga", 0.1667, 0.1667, 0.1655], ["Ga", 0.3333, 0.5, 0.1655], ["Ga", 0.5, 0.8333, 0.1655], ["Ga", 0.5, 0.3333, 0.1655], ["Ga", 0.6667, 0.6667, 0.1655], ["Ga", 0.8333, 1.0, 0.1655], ["Ga", 0.6667, 0.1667, 0.1655], ["Ga", 0.8333, 0.5, 0.1655], ["Ga", 0.0, 0.8333, 0.1655], ["Ga", 1.0, 0.3333, 0.1655], ["N", 0.0, 0.5, 0.1791], ["N", 0.1667, 0.8333, 0.1791], ["N", 0.0, 0.0, 0.1791], ["N", 0.1667, 0.3333, 0.1791], ["N", 0.3333, 0.6667, 0.1791], ["N", 0.3333, 0.1667, 0.1791], ["N", 0.5, 0.5, 0.1791], ["N", 0.6667, 0.8333, 0.1791], ["N", 0.5, 0.0, 0.1791], ["N", 0.6667, 0.3333, 0.1791], ["N", 0.8333, 0.6667, 0.1791], ["N", 0.8333, 0.1667, 0.1791], ["Ga", 0.0, 0.5, 0.2207], ["Ga", 0.1667, 0.8333, 0.2207], ["Ga", 0.0, 0.0, 0.2207], ["Ga", 0.1667, 0.3333, 0.2207], ["Ga", 0.3333, 0.6667, 0.2207], ["Ga", 0.3333, 0.1667, 0.2207], ["Ga", 0.5, 0.5, 0.2207], ["Ga", 0.6667, 0.8333, 0.2207], ["Ga", 0.5, 0.0, 0.2207], ["Ga", 0.6667, 0.3333, 0.2207], ["Ga", 0.8333, 0.6667, 0.2207], ["Ga", 0.8333, 0.1667, 0.2207], ["N", 0.1667, 0.6667, 0.2343], ["N", 0.3333, 1.0, 0.2343], ["N", 0.1667, 0.1667, 0.2343], ["N", 0.3333, 0.5, 0.2343], ["N", 0.5, 0.8333, 0.2343], ["N", 0.5, 0.3333, 0.2343], ["N", 0.6667, 0.6667, 0.2343], ["N", 0.8333, 1.0, 0.2343], ["N", 0.6667, 0.1667, 0.2343], ["N", 0.8333, 0.5, 0.2343], ["N", 0.0, 0.8333, 0.2343], ["N", 1.0, 0.3333, 0.2343], ["H", 0.3333, 1.0, 0.256], ["H", 0.1667, 0.1667, 0.256], ["H", 0.3333, 0.5, 0.256], ["H", 0.5, 0.8333, 0.256], ["H", 0.6667, 0.6667, 0.256], ["H", 0.6667, 0.1667, 0.256], ["H", 0.8333, 0.5, 0.256], ["H", 0.0, 0.8333, 0.256], ["H", 1.0, 0.3333, 0.256], ["N", 0.5992, 0.3917, 0.6821], ["La", 0.8072, 0.3611, 0.8623], ["O", 0.6045, 0.8247, 0.7018], ["O", 0.0422, 0.1195, 0.801], ["La", 0.6423, 0.1843, 0.9339], ["O", 0.8633, 0.8243, 0.7611], ["La", 0.1323, 0.6956, 0.8557], ["O", 0.1713, 0.7589, 0.7989], ["O", 0.1173, 0.2909, 0.634], ["O", 0.0853, 0.8825, 0.7413], ["O", 0.7048, 0.6027, 0.8081], ["O", 0.8169, 0.7018, 0.6343], ["La", 0.3621, 0.8365, 0.925], ["O", 0.3156, 0.6049, 0.6351], ["O", 0.2511, 0.1181, 0.6882], ["B", 0.3961, 0.4842, 0.733], ["La", 0.0519, 0.9279, 0.6685], ["O", 0.3137, 0.3658, 0.7487], ["B", 0.258, 0.002, 0.95], ["B", 0.0635, 0.3696, 0.8473], ["O", 0.6692, 0.3426, 0.6363], ["O", 0.4625, 0.5163, 0.8137], ["O", 0.5418, 0.353, 0.9224], ["La", 0.2809, 0.2584, 0.9253], ["O", 0.8105, 0.2259, 0.9006], ["B", 0.6763, 0.6616, 0.6364], ["O", 0.0028, 0.5373, 0.6331], ["La", 0.3559, 0.5539, 0.8583], ["La", 0.4519, 0.7805, 0.6631], ["O", 0.279, 0.0122, 0.9214], ["N", 0.7068, 0.2981, 0.782], ["O", 0.8161, 0.179, 0.9606], ["O", 0.9476, 0.2986, 0.8293], ["La", 0.8064, 0.1275, 0.7936], ["O", 0.8633, 0.161, 0.6331], ["La", 0.0174, 0.0856, 0.8545], ["O", 0.2958, 0.1235, 0.9649], ["O", 0.5826, 0.6756, 0.8768], ["La", 0.6191, 0.9281, 0.864], ["N", 0.0714, 0.4593, 0.8691], ["O", 0.0392, 0.8873, 0.8445], ["O", 0.2997, 0.0943, 0.7854], ["La", 0.6773, 0.6295, 0.709], ["O", 0.1687, 0.3351, 0.8416], ["B", 0.5749, 0.4984, 0.8191], ["O", 0.4865, 0.979, 0.6371], ["La", 0.6266, 0.7471, 0.7868], ["O", 0.6618, 0.3706, 0.9647], ["La", 0.4786, 0.1329, 0.6716], ["La", 0.2835, 0.1324, 0.7374], ["B", 0.9441, 0.8529, 0.7367], ["O", 0.7366, 0.9094, 0.8216], ["O", 0.1295, 0.7938, 0.6345], ["O", 0.9672, 0.4056, 0.7125], ["La", 0.5394, 0.6541, 0.9267], ["O", 0.5036, 0.4644, 0.9614], ["O", 0.3839, 0.7607, 0.7835], ["B", 0.9986, 0.377, 0.7405], ["O", 0.3889, 0.488, 0.7039], ["O", 0.5726, 0.3956, 0.8357], ["La", 0.8743, 0.5284, 0.7882], ["O", 0.7082, 0.1592, 0.6915], ["O", 0.0786, 0.1822, 0.9009], ["O", 0.6758, 0.9632, 0.7575], ["O", 0.8185, 0.6922, 0.9645], ["O", 0.5979, 0.9336, 0.9132], ["La", 0.0762, 0.9228, 0.7953], ["La", 0.0912, 0.4315, 0.921], ["O", 0.1885, 0.8678, 0.9619], ["La", 0.8233, 0.0375, 0.7141], ["O", 0.6385, 0.129, 0.8396], ["O", 0.3245, 0.4829, 0.9074], ["O", 0.8102, 0.5475, 0.7357], ["La", 0.9787, 0.684, 0.9319], ["O", 0.9938, 0.0333, 0.6329], ["B", 0.2593, 0.7023, 0.7984], ["O", 0.9889, 0.1592, 0.6744], ["B", 0.0464, 0.6631, 0.6467], ["O", 0.9959, 0.5179, 0.9586], ["B", 0.6184, 0.419, 0.6526], ["N", 0.7054, 0.8334, 0.9596], ["O", 0.004, 0.6614, 0.674], ["La", 0.7972, 0.7062, 0.8586], ["N", 0.5705, 0.5126, 0.638], ["La", 0.8845, 0.3314, 0.6656], ["O", 0.8349, 0.9284, 0.8818], ["O", 0.4835, 0.0095, 0.9621], ["B", 0.5714, 0.3981, 0.9496], ["B", 0.9896, 0.1572, 0.6438], ["O", 0.2223, 0.5866, 0.8154], ["O", 0.6394, 0.7647, 0.6338], ["La", 0.4583, 0.8414, 0.7372], ["La", 0.6994, 0.2981, 0.7311], ["O", 0.3479, 0.1873, 0.6352], ["O", 0.1552, 0.312, 0.9584], ["N", 0.8979, 0.8557, 0.7084], ["N", 0.9513, 0.2429, 0.7517], ["La", 0.8577, 0.0474, 0.9257], ["O", 0.4675, 0.1111, 0.7252], ["O", 0.9079, 0.566, 0.835], ["O", 0.361, 0.6715, 0.9572], ["O", 0.9609, 0.942, 0.9611], ["La", 0.5096, 0.1872, 0.8108], ["La", 0.3113, 0.342, 0.6637], ["La", 0.0672, 0.6607, 0.7205], ["O", 0.0707, 0.5008, 0.757], ["O", 0.8518, 0.5937, 0.8918], ["O", 0.3765, 0.7786, 0.8675], ["La", 0.1699, 0.3587, 0.7888], ["B", 0.826, 0.8225, 0.9618], ["O", 0.5043, 0.6034, 0.7457], ["O", 0.2987, 0.7788, 0.7015], ["O", 0.1473, 0.6713, 0.9079]]}, "definitions": "The barrier for holes is the channel's valence edge less the insulator's, and that for electrons is the insulator's conduction edge less the channel's. By our own rule, the glass's valence edge passes over one filled level for every 20 anions, which in oxides usually puts it 0.2 to 0.7 eV under the highest, and with nitrogen can put it further. Its conduction edge passes over up to as many empty levels that are spread over fewer than ten atoms.", "run_times": ["r²SCAN and HSE06 on the channel's crystal (4 atoms): 11 s on 16 vCPUs (Intel Xeon).", "melt, quench and vibrations of the glass with PET-MAD, 6 runs (97 atoms): 753 to 2,177 s each on 4 vCPUs (AMD EPYC, Intel Xeon).", "r²SCAN relaxation of the glass in the DFT code, 6 runs (97 atoms): 154 to 591 s each on 16 vCPUs (AMD EPYC, Intel Xeon).", "levels of the glass in the DFT code, once with HSE06 and twice with dielectric-dependent PBE0, 6 runs (97 atoms): 219 to 763 s each on 16 vCPUs (AMD EPYC, Intel Xeon).", "melt and quench of the insulator on the channel with PET-MAD, 10 runs (281 atoms): 943 to 2,924 s each on 16 vCPUs (AMD EPYC).", "r²SCAN relaxation of the stack in the DFT code, 10 runs (371 atoms): 449 to 1,200 s each on 16 vCPUs (AMD EPYC, Intel Xeon)."]}